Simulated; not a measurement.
{"formula": "Co3Sb4O6F6", "space_group": "R3", "property": "altermagnetism and spin splitting", "method": {"name": "r²SCAN+U (U = 2.3 eV on Co)", "program": "dft", "known_error": "Its classing of a given order agreed with a second analysis for all 137 antiferromagnets in our tests, so it is as sure as the calculated order and structure."}, "notes": ["The values leave out spin–orbit coupling.", "The remaining notes are on the crystal's structure and ground state.", "In our tests on oxides, the gap in r²SCAN with a U missed measured ones by 0.5 eV on average, and was about as often too wide as too narrow.", "r²SCAN+U can choose the wrong magnetic order, or give one to a crystal that really has none.", "With a U, an order of the d orbitals can distort a crystal far more than it really does."], "values": {"is_altermagnet": false, "largest_spin_moment_within_a_sphere_μB": 2.63}, "structure": {"cell": {"a": 11.526, "c": 7.124}, "sites": [["Co", "9b", 0.0004, 0.5031, 0], ["Sb", "3a", 0, 0, 0.3226], ["Sb", "9b", 0.0954, 0.2143, 0.8966], ["O", "9b", 0.0667, 0.1656, 0.1687], ["O", "9b", 0.1666, 0.0928, 0.8365], ["F", "9b", 0.0161, 0.2551, 0.5331], ["F", "9b", 0.0935, 0.6853, 0.1307]], "relaxed_in": "r²SCAN+U (U = 2.3 eV on Co)", "starting_structure": "a measured one from the Crystallography Open Database"}, "ground_state": {"method": "r²SCAN+U", "program": "dft", "energy_above_hull_meV_per_atom": 0, "magnetic_order": "antiferromagnetic"}, "notes_on_the_results": {"notes": ["In the calculated order, spins are opposed in all of the Co–Co pairs at 4.04 Å and in all at 4.14 Å. The real crystal's pattern can be another.", "It isn't an altermagnet, since a translation takes one spin's atoms to the other's, which makes the two spins' bands the same at every k-point. None of the orders that were searched is one.", "The remaining notes are on the crystal's structure and ground state.", "The crystal's relaxation began in space group I-43m with 19 atoms in the primitive cell, and didn't keep that symmetry."]}}